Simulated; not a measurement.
{"formula": "TlInNpBr6", "space_group": "P4_2nm", "property": "magnetic ordering temperature, exchange couplings and magnons", "method": {"name": "r²SCAN+U (U = 1 eV on Np) fit to collinear orders' energies, with a classical Monte Carlo", "program": "The DFT code and UppASD 6.0.2", "known_error": "Our tests had too few crystals with such spins to give its error."}, "notes": ["The couplings are from the energies of collinear orders, with the relaxed crystal held. 11 runs were made, in cells of up to 36 atoms. The k-meshes have 8 to 18 points.", "The Curie–Weiss temperature is much rougher than an ordering temperature, and can have the wrong sign where couplings compete.", "With the same couplings, quantum spins S would have mean-field and Curie–Weiss temperatures (S + 1)/S times as large as these classical ones.", "With a U the couplings and magnons may still be too strong. Classical spins order too low, which can hide that in the temperature.", "The remaining notes are on the crystal's structure and ground state.", "The ground state's moments on neptunium are the spins alone, without the orbital moments that spin–orbit coupling brings. The real moments on neptunium, and their order, may be quite different, or they may vanish.", "r²SCAN+U can choose the wrong magnetic order, or give one to a crystal that really has none."], "caution": "Some of these results are doubtful; see the notes after them.", "structure": {"cell": {"a": 7.359, "c": 13.778}, "sites": [["Tl", "2a", 0, 0, 0], ["In", "2a", 0, 0, 0.3305], ["Np", "2a", 0, 0, 0.6642], ["Br", "4c", 0.182, 0.182, 0.5154], ["Br", "4c", 0.1867, 0.1867, 0.8089], ["Br", "4c", 0.2342, 0.2342, 0.1659]], "relaxed_in": "r²SCAN+U (U = 1 eV on Np)", "starting_structure": "a calculated one from the Alexandria database"}, "values": {"neel_temperature_K": null}, "ground_state": {"method": "r²SCAN+U", "program": "dft", "energy_above_hull_meV_per_atom": 134, "magnetic_order": "antiferromagnetic"}, "notes_on_the_results": {"notes": ["The fit is too poor for any of the figures below to be given as a value. Such a misfit comes from couplings of more than two spins, from orbitals that are filled differently in different orders, or from longer couplings than could be fitted.", "They are fitted to E = −Σ J e·e over pairs of unit vectors, so a positive J favours parallel spins. There are 3 couplings, out to 8.6 Å, which take in those of longer bonds. Of the couplings, 1 is too small to tell from none, and taken as none. The fit misses the energies by 0.13 meV per spin, where those energies span 1.0 meV per spin. The spins are Np 3.0 μB, by the orders' net moments. Spin–orbit coupling is left out, and the functional describes the f moments of Np badly, so what follows may be far from the truth.", "The chief couplings in meV, each with the first atom's number of such neighbours and how their spins lie: Np–Np −0.17 (4 at 7.36 Å, opposed), −0.06 (4 at 8.63 Å, opposed).", "All of one atom's couplings add up to: Np +0.93 meV. In such a sum each counts as positive where it favours this order. In the model, parallel spins lie 0.93 meV per spin above this order, with the structure held.", "In the model this order is stable against every small turn, so no spiral, canting or other order lies lower.", "In a classical Monte Carlo (UppASD) it orders at 2.7 K, against 3.6 K in mean field. The Curie–Weiss temperature is −3.6 K for these classical spins.", "Magnons, by UppASD's linear spin-wave theory without anisotropy: their band is 0.62 meV wide, and long waves travel at 0.45 km/s in the fastest direction and 0.34 in the slowest.", "The remaining notes are on the crystal's structure and ground state.", "The spins lie 7.4 Å or more apart and hardly couple, so they would be paramagnetic at all but the lowest temperatures."]}, "run_times": {"this_property": ["r²SCAN+U single point, 9 runs (36 atoms, spin-polarised): from 32 s (9 k-points) to 2.0 min (12 k-points) on 16 vCPUs, summing to 8.6 min.", "r²SCAN+U single point, 2 runs (18 atoms, 18 k-points, spin-polarised): 61 to 75 s each on 4 vCPUs (AMD EPYC).", "UppASD, classical Heisenberg Monte Carlo temperature scan with the model's ground state and spin waves (4 spins and 16 couplings per cell, supercells of some thousands of spins): 39 s on 16 vCPUs (AMD EPYC).", "Together these used 2.6 vCPU-hours."]}}